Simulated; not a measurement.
{"subject": "A step of wet etching: the Ge–H bond of GeH(SiH₃)F–H, attacked in water by HF, with 3 further water molecules", "context": "The cluster is a free molecule that stands for one site of SiGe, with no lattice to hold it. The etchant is met in dilute HF. Clusters and etchants are crossed systematically, so this needn't be a workable etch, and one step's rate isn't a film's etch rate.", "cluster_smiles": "[F][GeH:1]([SiH3])[H:2]", "etchant_smiles": "[FH:3]", "numbered_atoms": "1 is the centre, 2 leaves it, and 3 or an atom like it attacks. Protons on N, O, S and halogens are free to move, so the names are of the starting forms.", "total_charge": 0, "method": {"search": "A learned potential (OrbMol-v2), with a correction for the solvent that we fitted to DFT, searched at random for the complexes, intermediates and saddles, with protons passing directly or by way of the other molecules. It kept only paths on which the named etchant breaks the named bond, though a water may bind the centre too, and which leave the cluster's other bonds whole. So an attack by another of the molecules, on another bond or on a capping group may be faster. Most of that search ran on a quicker network that we taught to copy the potential, which then refined the lowest. All structures are closed shells, so no path by way of radicals, or of the solid's own electrons and holes, was searched.", "structures_and_vibrations": "B3LYP-D4 in PySCF, in a C-PCM continuum of water with SMD's radii (but at least 2 Å for metals), then converged the lowest candidates, followed each saddle downhill to both its ends by relaxations in short steps, and gave the vibrations, by differences of its forces. Its basis is def2-SVP on H to F, and def2-TZVP on heavier atoms without the main groups' f functions, with diffuse functions on N, chalcogens and halogens. Every structure, vibration and energy here is from DFT or beyond. ", "energies": "Final energies are single points by PySCF, in the def2-TZVPD basis with density fitting, in SMD's continuum of water at 25 °C, with SMD18's radii for Br and I and at least 2 Å for each metal. Elements past Kr have def2's scalar-relativistic core potentials, and there is no other relativity, no spin–orbit coupling and no counterpoise correction. The second continuum is C-PCM, with 1.2 times the van der Waals radii (1.32 Å for H, and at least 2.4 Å for metals) and no surface tensions. The values in a vacuum are on the same structures. There most ions with two or more negative charges don't bind their last electrons, which only the basis holds in. CCSD(T) is a composite estimate of its basis limit in a vacuum, with ωB97M-V's solvation energy added: Hartree–Fock in quadruple zeta, MP2's correlation extrapolated from triple and quadruple zeta (both by PySCF), and Psi4's DLPNO-CCSD(T) less its local MP2 in triple zeta, with its normal cut-offs, but for a tight one on pairs and looser ones on triples. The bases are jun-cc-pV(n+d)Z for H, B to F and Al to Cl, cc-pwCVnZ for the d block, and aug-cc-pwCVnZ less its highest diffuse shell for the heavier p block, with core potentials from Cu on. The d block's outer cores and the heavier p block's d shells are correlated, and other cores are frozen. On 14 small reactions of ours, the local approximation was 0.014 eV (0.6% of their mean size) from canonical CCSD(T) on average, and at most 0.04 eV (3%), and bound every complex a little too weakly.", "charges_and_bond_orders": "Charges, Wiberg's bond orders (both in intrinsic atomic orbitals) and frontier levels are ωB97M-V's in SMD. Atoms are numbered by their lines in that point's own structure, and angles are in degrees.", "free_energies": "A free energy adds to each method's energy the zero-point and thermal terms of a rigid rotor and harmonic oscillator, with Grimme's free-rotor entropy for soft modes, at 1 mol/L. Each state is the lowest arrangement that was found for it, with no symmetry number or entropy of conformers, so values are for one bond. Changes of conformer and of hydrogen bonds, the moves of protons away from an intermediate's centre or within the reactants' and products' complexes, and a metal's uptake of water are all taken to be fast.", "barriers_and_rates": "The barrier is the largest rise in free energy along the path, from the separate reactants, their complex, or any intermediate that is reached before that rise's top. B3LYP-D4, with estimated thermal terms, judges which minima off the path are so reached. But where such a minimum seemed deep enough to raise the barrier, and its way in lay within about 30 kJ/mol of that top, ωB97M-V at 25 °C settles it for all methods. Every method's barrier is along the path that is lowest by ωB97M-V, which needn't be its own lowest. Rates are Eyring's, with no tunnelling or recrossing. The continuum is that of pure water at 25 °C at every temperature, which is a rough stand-in for a hot or concentrated bath, and its own entropy is counted in the energy. Bringing molecules together costs a gas's entropy here, so a barrier from the separate reactants probably grows too fast with temperature, by roughly 15 kJ/mol in 100 K, and these rates give no reliable activation energy."}, "known_errors": "These calculations missed their check against measurements, in every method. On 31 measured rates of molecules in water, ωB97M-V's barriers are 13 kJ/mol (17%) off on average, which is over a hundredfold in rate. It orders 49 of 53 clearly different pairs of molecules' rates rightly, but its differences are about as far off as the measured ones are large. Against 19 etch rates of Si, Ge and their compounds, each taken as one site's barrier, it's 27 kJ/mol (30%) off, and orders only 16 of 21 clear pairs rightly, so it doesn't predict selectivities. Its 22 activation energies are 30 kJ/mol (51%) too low on average. No molecule tested an oxidation, fluoride's attack on Si, or any bond of Si or Ge but Si–O, and nothing tested HfO₂, ZrO₂, a low-k film or any III–V compound but AlN. For bonds of Ge, ωB97M-V rightly makes SiGe slower than Si in TMAH, but with a barrier 40 kJ/mol (46%) too high. That of Ge in H₂O₂ is 57 (83%) too high, which wrongly makes it slower than Si there, though it really etches far faster. In our own tests, three new searches in place of the one, with an earlier and less thorough way of following them up, moved 102 barriers by 4 kJ/mol (6%) on average, 13 of them by over 10, and by at most 26. Converging and vibrating the structures again in a triple-zeta basis on every atom moved 21 smaller cases' barriers by 1.2 kJ/mol (1.4%) on average, and by at most 4. The forces leave out the grid's response. Adding it, on a finer grid, moved 34 structures' free energies by 0.3 kJ/mol on average (0.4% of a typical barrier), and by at most 3.", "separate_reactants": {"about": "The zero of every level is the cluster alone at 1 mol/L, and the etchant together with its waters at 1 mol/L, each in the continuum.", "cluster": {"centre": "Ge2", "centre's_charge": 0.73, "centre's_neighbours": [{"atoms": "Ge2–H4", "group": "H, which leaves", "length_ang": 1.538, "bond_order": 0.94, "charge": -0.09}, {"atoms": "Ge2–F1", "group": "F", "length_ang": 1.818, "bond_order": 0.58, "charge": -0.61, "hydrogen_bonds_accepted": 0, "angle_from_the_leaving_atom": 103}, {"atoms": "Ge2–Si3", "group": "SiH₃", "length_ang": 2.395, "bond_order": 0.97, "charge": 0.43, "angle_from_the_leaving_atom": 116}, {"atoms": "Ge2–H5", "group": "H", "length_ang": 1.538, "bond_order": 0.94, "charge": -0.09, "angle_from_the_leaving_atom": 112}], "highest_filled_eV": -10.237, "lowest_empty_eV": 0.957}, "etchant_with_its_waters": {"molecules": "HF + 3 H₂O", "highest_filled_eV": -11.694}}, "mechanism": "associative: the centre takes a new group, and the bond breaks afterwards", "lowest_path_found": [{"point": "the reactants' complex", "molecules": "GeSiH₅F + HF + 3 H₂O", "free_energy_at_25_C_kJ_per_mol": {"ωB97M-V": 22.6, "PBE0-D3(BJ)": 26.5, "r²SCAN-D4": 22.1, "LC-ωPBE-D3(BJ)": 24.3, "CCSD(T)": 28.3, "ωB97M-V in C-PCM": 24.1}, "energy_without_thermal_terms_by_ωB97M-V_kJ_per_mol": -26.1, "centre": "Ge2", "centre's_charge": 0.69, "centre's_neighbours": [{"atoms": "Ge2–H4", "group": "H, which leaves", "length_ang": 1.531, "bond_order": 0.94, "charge": -0.09}, {"atoms": "Ge2–F1", "group": "F", "length_ang": 1.858, "bond_order": 0.52, "charge": -0.61, "hydrogen_bonds_accepted": 1, "angle_from_the_leaving_atom": 99}, {"atoms": "Ge2–Si3", "group": "SiH₃", "length_ang": 2.392, "bond_order": 0.97, "charge": 0.43, "angle_from_the_leaving_atom": 120}, {"atoms": "Ge2–H9", "group": "H", "length_ang": 1.536, "bond_order": 0.95, "charge": -0.08, "angle_from_the_leaving_atom": 113}]}, {"point": "saddle 1", "what": "Between the two ends of its descents, Ge2–F5 forms, H14 moves from F5 to O6 and H19 moves from O6 to O8.", "unstable_mode_per_cm": "476i", "that_mode_mostly_changes": ["O6–H19", "O8–H19"], "free_energy_at_25_C_kJ_per_mol": {"ωB97M-V": 38.2, "PBE0-D3(BJ)": 35.6, "r²SCAN-D4": 27.1, "LC-ωPBE-D3(BJ)": 36.7, "CCSD(T)": 54.2, "ωB97M-V in C-PCM": 46.7}, "energy_without_thermal_terms_by_ωB97M-V_kJ_per_mol": -11.0, "note": "By ωB97M-V, with the thermal terms, it lies under a neighbouring minimum, and so is no barrier from that side.", "centre": "Ge2", "centre's_charge": 0.72, "centre's_neighbours": [{"atoms": "Ge2–H4", "group": "H, which leaves", "length_ang": 1.535, "bond_order": 0.94, "charge": -0.11}, {"atoms": "Ge2–F1", "group": "F", "length_ang": 1.894, "bond_order": 0.46, "charge": -0.68, "hydrogen_bonds_accepted": 0, "angle_from_the_leaving_atom": 96}, {"atoms": "Ge2–Si3", "group": "SiH₃", "length_ang": 2.386, "bond_order": 0.97, "charge": 0.42, "angle_from_the_leaving_atom": 120}, {"atoms": "Ge2–F5", "group": "F", "length_ang": 2.24, "bond_order": 0.21, "charge": -0.64, "hydrogen_bonds_accepted": 2, "angle_from_the_leaving_atom": 84}, {"atoms": "Ge2–H9", "group": "H", "length_ang": 1.535, "bond_order": 0.94, "charge": -0.11, "angle_from_the_leaving_atom": 116}], "other_changing_bonds": [{"atoms": "F5–H14", "length_ang": 1.5, "bond_order": 0.17}, {"atoms": "O6–H19", "length_ang": 1.255, "bond_order": 0.38}, {"atoms": "O8–H19", "length_ang": 1.17, "bond_order": 0.46}]}, {"point": "intermediate 1", "what": "an adduct", "molecules": "GeSiH₅F₂⁻ + H₃O⁺ + 2 H₂O", "free_energy_at_25_C_kJ_per_mol": {"ωB97M-V": 43.6, "PBE0-D3(BJ)": 41.7, "r²SCAN-D4": 33.6, "LC-ωPBE-D3(BJ)": 42.6, "CCSD(T)": 59.8, "ωB97M-V in C-PCM": 53.0}, "energy_without_thermal_terms_by_ωB97M-V_kJ_per_mol": -11.3, "centre": "Ge2", "centre's_charge": 0.72, "centre's_neighbours": [{"atoms": "Ge2–H4", "group": "H, which leaves", "length_ang": 1.535, "bond_order": 0.94, "charge": -0.11}, {"atoms": "Ge2–F1", "group": "F", "length_ang": 1.902, "bond_order": 0.46, "charge": -0.69, "hydrogen_bonds_accepted": 0, "angle_from_the_leaving_atom": 95}, {"atoms": "Ge2–Si3", "group": "SiH₃", "length_ang": 2.387, "bond_order": 0.97, "charge": 0.41, "angle_from_the_leaving_atom": 120}, {"atoms": "Ge2–F5", "group": "F", "length_ang": 2.209, "bond_order": 0.23, "charge": -0.65, "hydrogen_bonds_accepted": 2, "angle_from_the_leaving_atom": 84}, {"atoms": "Ge2–H9", "group": "H", "length_ang": 1.535, "bond_order": 0.94, "charge": -0.11, "angle_from_the_leaving_atom": 116}]}, {"point": "saddle 2", "what": "Between the two ends of its descents, Ge2–H4 breaks, H15 moves from O6 to H4 and H18 moves from O8 to O6.", "unstable_mode_per_cm": "992i", "that_mode_mostly_changes": ["O6–H15", "H4–H15"], "free_energy_at_25_C_kJ_per_mol": {"ωB97M-V": 125.9, "PBE0-D3(BJ)": 117.1, "r²SCAN-D4": 102.8, "LC-ωPBE-D3(BJ)": 128.7, "CCSD(T)": 146.5, "ωB97M-V in C-PCM": 131.6}, "energy_without_thermal_terms_by_ωB97M-V_kJ_per_mol": 85.3, "centre": "Ge2", "centre's_charge": 0.96, "centre's_neighbours": [{"atoms": "Ge2–H4", "group": "H, which leaves", "length_ang": 1.804, "bond_order": 0.41, "charge": -0.24}, {"atoms": "Ge2–F1", "group": "F", "length_ang": 1.903, "bond_order": 0.45, "charge": -0.68, "hydrogen_bonds_accepted": 0, "angle_from_the_leaving_atom": 170}, {"atoms": "Ge2–Si3", "group": "SiH₃", "length_ang": 2.395, "bond_order": 0.94, "charge": 0.43, "angle_from_the_leaving_atom": 95}, {"atoms": "Ge2–F5", "group": "F", "length_ang": 1.832, "bond_order": 0.54, "charge": -0.58, "hydrogen_bonds_accepted": 1, "angle_from_the_leaving_atom": 84}, {"atoms": "Ge2–H9", "group": "H", "length_ang": 1.536, "bond_order": 0.91, "charge": -0.09, "angle_from_the_leaving_atom": 88}], "other_changing_bonds": [{"atoms": "H4–H15", "length_ang": 1.007, "bond_order": 0.39}, {"atoms": "O6–H15", "length_ang": 1.224, "bond_order": 0.42}, {"atoms": "O6–H18", "length_ang": 1.027, "bond_order": 0.66}, {"atoms": "O8–H18", "length_ang": 1.55, "bond_order": 0.18}]}, {"point": "the products' complex", "molecules": "GeSiH₆OF₂ + H₂ + 2 H₂O", "free_energy_at_25_C_kJ_per_mol": {"ωB97M-V": -5.1, "PBE0-D3(BJ)": 9.9, "r²SCAN-D4": -3.6, "LC-ωPBE-D3(BJ)": 4.2, "CCSD(T)": 4.7, "ωB97M-V in C-PCM": -7.5}, "energy_without_thermal_terms_by_ωB97M-V_kJ_per_mol": -34.6, "centre": "Ge2", "centre's_charge": 1.09, "centre's_neighbours": [{"atoms": "Ge2–H4", "group": "H₂, which leaves", "length_ang": 3.298, "bond_order": 0, "charge": 0.01}, {"atoms": "Ge2–F1", "group": "F", "length_ang": 1.836, "bond_order": 0.54, "charge": -0.63, "hydrogen_bonds_accepted": 0}, {"atoms": "Ge2–Si3", "group": "SiH₃", "length_ang": 2.39, "bond_order": 0.94, "charge": 0.44}, {"atoms": "Ge2–F5", "group": "F", "length_ang": 1.812, "bond_order": 0.58, "charge": -0.57, "hydrogen_bonds_accepted": 1}, {"atoms": "Ge2–O7", "group": "OH₂", "length_ang": 2.413, "bond_order": 0.2, "charge": -0.76, "hydrogen_bonds_accepted": 0}, {"atoms": "Ge2–H9", "group": "H", "length_ang": 1.527, "bond_order": 0.91, "charge": -0.09}]}], "barrier": {"at_25_C_kJ_per_mol": {"ωB97M-V": 125.9, "PBE0-D3(BJ)": 117.1, "r²SCAN-D4": 102.8, "LC-ωPBE-D3(BJ)": 128.7, "CCSD(T)": 146.5, "ωB97M-V in C-PCM": 131.6}, "range_over_the_methods_kJ_per_mol": 43.7, "that_range_as_percent_of_ωB97M-V's_barrier": 35, "by_ωB97M-V_it_runs": "from the separate reactants to saddle 2", "its_parts_by_ωB97M-V_kJ_per_mol": {"energy_in_a_vacuum": 111.1, "the_continuum": -25.8, "zero_point_energy": -5.4, "thermal_enthalpy": 1.7, "minus_T_times_entropy": 44.2}, "the_same_rise_by_the_structures'_B3LYP-D4_kJ_per_mol": 125.8}, "rates": [{"celsius": 25, "barrier_by_ωB97M-V_kJ_per_mol": 125.9, "log10_of_the_rate_per_second_with_1_mol_per_L_of_etchant": {"ωB97M-V": -9.3, "PBE0-D3(BJ)": -7.7, "r²SCAN-D4": -5.2, "LC-ωPBE-D3(BJ)": -9.8, "CCSD(T)": -12.9, "ωB97M-V in C-PCM": -10.3}, "log10_of_the_dilute_rate_constant_from_the_separate_reactants_by_ωB97M-V_L_per_mol_s": -9.3}, {"celsius": 80, "barrier_by_ωB97M-V_kJ_per_mol": 134.8, "log10_of_the_rate_per_second_with_1_mol_per_L_of_etchant": {"ωB97M-V": -7.1, "PBE0-D3(BJ)": -5.8, "r²SCAN-D4": -3.6, "LC-ωPBE-D3(BJ)": -7.5, "CCSD(T)": -10.1, "ωB97M-V in C-PCM": -7.9}}], "another_path": {"mechanism": "direct: no adduct of the new group was found to lie on the path", "points": ["the reactants' complex", {"point": "saddle 3", "what": "Between the two ends of its descents, Ge2–F5 forms, Ge2–H4 breaks, H15 moves from O8 to H4, H16 moves from O7 to O8, H17 moves from F5 to O6 and H18 moves from O6 to O7.", "unstable_mode_per_cm": "1074i", "that_mode_mostly_changes": ["O8–H15", "H4–H15"], "free_energy_at_25_C_kJ_per_mol": {"ωB97M-V": 126.3, "PBE0-D3(BJ)": 121.3, "r²SCAN-D4": 104.6, "LC-ωPBE-D3(BJ)": 130.8, "CCSD(T)": 145.8, "ωB97M-V in C-PCM": 131.1}, "energy_without_thermal_terms_by_ωB97M-V_kJ_per_mol": 82.7, "centre": "Ge2", "centre's_charge": 0.93, "centre's_neighbours": [{"atoms": "Ge2–H4", "group": "H, which leaves", "length_ang": 1.807, "bond_order": 0.42, "charge": -0.23}, {"atoms": "Ge2–F1", "group": "F", "length_ang": 1.815, "bond_order": 0.57, "charge": -0.61, "hydrogen_bonds_accepted": 0, "angle_from_the_leaving_atom": 84}, {"atoms": "Ge2–Si3", "group": "SiH₃", "length_ang": 2.391, "bond_order": 0.94, "charge": 0.45, "angle_from_the_leaving_atom": 91}, {"atoms": "Ge2–F5", "group": "F", "length_ang": 1.936, "bond_order": 0.41, "charge": -0.64, "hydrogen_bonds_accepted": 1, "angle_from_the_leaving_atom": 169}, {"atoms": "Ge2–H9", "group": "H", "length_ang": 1.534, "bond_order": 0.91, "charge": -0.1, "angle_from_the_leaving_atom": 91}], "other_changing_bonds": [{"atoms": "H4–H15", "length_ang": 1.023, "bond_order": 0.37}, {"atoms": "O7–H16", "length_ang": 1.568, "bond_order": 0.17}, {"atoms": "O8–H15", "length_ang": 1.222, "bond_order": 0.42}, {"atoms": "O8–H16", "length_ang": 1.024, "bond_order": 0.66}]}, "the products' complex"], "barrier_at_25_C_kJ_per_mol": {"ωB97M-V": 126.3, "PBE0-D3(BJ)": 121.3, "r²SCAN-D4": 104.6, "LC-ωPBE-D3(BJ)": 130.8, "CCSD(T)": 145.8, "ωB97M-V in C-PCM": 131.1}}, "other_minima": [{"point": "intermediate 2", "what": "an adduct", "molecules": "GeSiH₇OF + HF + 2 H₂O", "free_energy_at_25_C_kJ_per_mol": {"ωB97M-V": 25.0, "PBE0-D3(BJ)": 29.4, "r²SCAN-D4": 25.8, "LC-ωPBE-D3(BJ)": 27.3, "CCSD(T)": 31.5, "ωB97M-V in C-PCM": 25.4}, "energy_without_thermal_terms_by_ωB97M-V_kJ_per_mol": -27.2, "centre": "Ge2", "centre's_charge": 0.68, "centre's_neighbours": [{"atoms": "Ge2–H4", "group": "H, which leaves", "length_ang": 1.534, "bond_order": 0.95, "charge": -0.08}, {"atoms": "Ge2–F1", "group": "F", "length_ang": 1.886, "bond_order": 0.48, "charge": -0.62, "hydrogen_bonds_accepted": 1, "angle_from_the_leaving_atom": 99}, {"atoms": "Ge2–Si3", "group": "SiH₃", "length_ang": 2.389, "bond_order": 0.98, "charge": 0.42, "angle_from_the_leaving_atom": 118}, {"atoms": "Ge2–O7", "group": "OH₂", "length_ang": 2.507, "bond_order": 0.17, "charge": -0.75, "hydrogen_bonds_accepted": 0, "angle_from_the_leaving_atom": 85}, {"atoms": "Ge2–H9", "group": "H", "length_ang": 1.53, "bond_order": 0.94, "charge": -0.09, "angle_from_the_leaving_atom": 115}]}], "net_reaction": {"about": "That bond's reaction with the neutral reagent, between separate molecules in the continuum with no explicit water, each at 1 mol/L but for water, which is pure. Against eight measured equilibria, ωB97M-V's net reactions are 28 kJ/mol (109%) too favourable for the four in which HF replaces a borate's OH, and 6 (47%) off on average for the rest. Against the NBS tables (Wagman et al., J. Phys. Chem. Ref. Data 11, Suppl. 2, 1982), ωB97M-V in SMD hydrates a lone HF 14 kJ/mol (43%) too weakly, and a water 4 kJ/mol (16%) too strongly, which by itself makes the side with HF too high.", "smiles": "F + [F][GeH2][SiH3] >> [F][GeH]([F])[SiH3] + [H][H]", "free_energy_at_25_C_kJ_per_mol": {"ωB97M-V": -44.3, "PBE0-D3(BJ)": -36.2, "r²SCAN-D4": -51.0, "LC-ωPBE-D3(BJ)": -39.1, "CCSD(T)": -37.8, "ωB97M-V in C-PCM": -46.0}, "energy_without_thermal_terms_by_ωB97M-V_kJ_per_mol": -38.8}, "other_saddles_or_held_points": {"about": "These are the structures' own B3LYP-D4 energies, with no thermal terms, above the reactants' complex. None is on the paths above.", "list": [{"between": ["the reactants' complex", "intermediate 2"], "is_a_saddle": false, "energy_kJ_per_mol": 7.5, "changing_bonds_ang": ["Ge–O 3.46"]}]}, "starts_in_the_search": 9407, "series": ["Ge(SiH₃)–H, with H or F on the centre, in which what changes is the number of F groups on the centre", "GeH(SiH₃)F–H with each etchant"], "structures_ang": {"the separate cluster": ["F 1.905 1.291 0.300", "Ge 0.145 0.964 0.619", "Si -0.327 -1.035 -0.613", "H 0.090 0.849 2.152", "H -0.542 2.247 0.121", "H -0.121 -0.777 -2.059", "H 0.587 -2.111 -0.156", "H -1.736 -1.428 -0.363"], "the reactants' complex": ["F 2.598 -0.081 1.180", "Ge 1.035 0.924 1.184", "Si 0.783 1.451 -1.136", "H 0.101 -0.095 1.842", "F -1.342 2.093 1.084", "O -2.631 0.176 0.418", "O -1.135 -1.995 -0.042", "O 1.614 -2.180 -0.367", "H 1.423 2.075 2.123", "H -0.400 0.759 -1.697", "H 0.626 2.918 -1.288", "H 2.003 1.010 -1.860", "H 2.122 -1.542 0.174", "H -3.108 0.358 -0.408", "H -1.909 1.281 0.794", "H -1.491 -2.533 -0.765", "H -2.034 -0.603 0.220", "H 1.901 -2.015 -1.278", "H -0.156 -1.999 -0.174"], "saddle 1": ["F 2.830 -3.203 0.106", "Ge 1.736 -1.776 -0.488", "Si 0.955 -1.020 1.636", "H 0.830 -2.642 -1.375", "F 0.457 -0.096 -1.238", "O -2.034 -0.248 -0.963", "O 0.312 2.363 -0.332", "O -2.192 1.924 0.091", "H 2.860 -1.021 -1.211", "H 1.384 0.385 1.858", "H 1.491 -1.861 2.738", "H -0.529 -1.074 1.675", "H -1.219 2.222 -0.020", "H -1.026 -0.280 -1.107", "H -2.245 -0.957 -0.333", "H 0.489 1.447 -0.677", "H 0.841 2.440 0.478", "H -2.743 2.532 -0.431", "H -2.199 0.865 -0.407"], "intermediate 1": ["F -1.348 -1.239 -3.756", "Ge -0.245 -1.047 -2.219", "Si -1.764 0.236 -0.897", "H 0.904 -0.356 -2.966", "F 1.077 -0.855 -0.460", "O 0.401 -1.313 1.989", "O 0.780 1.098 2.522", "O 1.820 1.502 0.288", "H -0.091 -2.556 -1.979", "H -1.150 1.540 -0.539", "H -3.030 0.493 -1.631", "H -2.083 -0.494 0.357", "H 0.629 -1.248 1.016", "H 0.548 0.071 2.384", "H -0.531 -1.582 2.024", "H -0.057 1.584 2.629", "H 1.207 1.382 1.593", "H 1.360 2.169 -0.246", "H 1.571 0.617 -0.109"], "saddle 2": ["F 0.377 -2.987 1.189", "Ge -0.837 -1.545 0.922", "Si 0.655 -0.003 1.986", "H -2.002 -0.278 0.382", "F -0.608 -1.822 -0.874", "O -1.750 1.475 -0.975", "O 1.610 -0.671 -1.985", "O 0.753 1.843 -1.461", "H -2.037 -2.331 1.471", "H 0.051 1.349 2.048", "H 1.908 0.034 1.194", "H 0.945 -0.494 3.356", "H 1.149 0.946 -1.631", "H -2.088 2.243 -0.482", "H -1.866 0.508 -0.233", "H 0.860 -1.174 -1.603", "H 2.381 -0.940 -1.463", "H -0.748 1.639 -1.131", "H 1.247 2.209 -0.711"], "the products' complex": ["F 2.995 -0.224 -0.628", "Ge 1.232 -0.723 -0.508", "Si 0.103 1.240 -1.270", "H 2.137 -0.226 -3.640", "F 1.307 -0.839 1.298", "O -2.387 -0.196 1.786", "O -1.039 -1.467 -0.173", "O -0.133 0.866 2.933", "H 1.339 -2.138 -1.071", "H -0.750 0.863 -2.419", "H -0.719 1.749 -0.149", "H 1.117 2.242 -1.674", "H 1.497 -0.607 -3.798", "H -1.646 0.281 2.236", "H -2.954 0.500 1.421", "H -1.565 -1.022 0.549", "H -1.057 -2.413 0.040", "H 0.044 1.784 2.679", "H 0.478 0.332 2.386"], "saddle 3": ["F -0.942 1.114 -0.640", "Ge 0.129 -0.316 -0.964", "Si -0.092 -1.277 -3.142", "H -1.286 -1.270 -0.371", "F 1.482 0.988 -1.428", "O 1.738 2.156 1.010", "O -0.068 0.895 2.660", "O -1.749 -0.875 1.790", "H 0.967 -0.784 0.232", "H 1.095 -0.979 -3.978", "H -0.254 -2.743 -2.978", "H -1.312 -0.703 -3.762", "H 2.639 2.022 1.341", "H -0.531 1.629 3.092", "H -1.488 -1.093 0.616", "H -1.079 -0.176 2.122", "H 1.743 1.789 0.097", "H 0.568 1.322 2.029", "H -1.561 -1.697 2.276"], "intermediate 2": ["F 2.479 -0.408 0.955", "Ge 0.700 -1.017 1.100", "Si 0.282 -1.532 -1.196", "H 0.918 -2.180 2.075", "F -2.503 0.892 0.314", "O -0.729 2.306 -0.536", "O -1.740 -1.531 1.359", "O 1.930 1.807 -0.556", "H 0.139 0.254 1.741", "H -0.294 -2.897 -1.287", "H -0.674 -0.558 -1.773", "H 1.557 -1.485 -1.955", "H 2.278 1.062 -0.021", "H -0.776 3.180 -0.119", "H -1.725 1.456 -0.021", "H -2.167 -0.734 0.978", "H -2.142 -2.288 0.903", "H 2.235 1.631 -1.460", "H 0.231 2.041 -0.499"]}, "run_times": ["search by a learned potential (OrbMol-v2) plus a model of solvation, 2 runs (11 to 19 atoms): 238 to 1,230 s each on 16 vCPUs (AMD EPYC).", "convergence of saddles, with the descents to their ends, by B3LYP-D4 in C-PCM water, in PySCF, 4 runs (19 atoms): 297 to 423 s each on 8 vCPUs (AMD EPYC).", "relaxation of the lowest candidates by B3LYP-D4 in C-PCM water, in PySCF, 4 runs (19 atoms): 186 to 204 s each on 8 vCPUs (AMD EPYC, Intel Xeon).", "vibrations by B3LYP-D4 in C-PCM water, in PySCF, 7 runs (19 atoms): 202 to 306 s each on 16 vCPUs (AMD EPYC, Intel Xeon).", "search by a learned potential (OrbMol-v2) plus a model of solvation, 4 runs (2 to 8 atoms): 11 to 25 s each on 4 vCPUs (AMD EPYC).", "relaxation of the lowest candidates by B3LYP-D4 in C-PCM water, in PySCF, 5 runs (2 to 11 atoms): 12 to 117 s each on 4 vCPUs (AMD EPYC).", "vibrations by B3LYP-D4 in C-PCM water, in PySCF, 5 runs (2 to 11 atoms): 4 to 113 s each on 4 vCPUs (AMD EPYC, Intel Xeon).", "def2-TZVPD single points in PySCF, in four functionals in SMD water, and in ωB97M-V also in C-PCM and a vacuum, 12 runs (2 to 19 atoms): 5 to 453 s each on 4 vCPUs (AMD EPYC, Intel Xeon)."]}